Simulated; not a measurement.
{"formula": "ZnP2N4", "space_group": "R-3", "property": "surface energy and band edges", "of": {"face": "(1 0 -1 1)", "termination": "ZnN3, with PN at 0.33 Å beneath it as cut"}, "method": {"name": "r²SCAN on a slab, with HSE06 for the band edges that are marked so", "program": "dft", "known_error": "In our tests on ten faces, ionisation energies were on average 0.4 eV off in HSE06 and 0.8 in r²SCAN, and up to 1.1 and 1.7 too low (MgO), and seven faces' affinities 0.3 and 0.4 eV off on average, and up to 0.9 and 1.2; the surface energy is untested."}, "notes": ["The band edges are the crystal's own, and leave out the face's states in the gap.", "The cut breaks 9.4 Zn–N (1.97 to 2.03 Å) and 6.3 P–N (1.64 Å) bonds per nm², for the two new faces together.", "The slab is bare and stoichiometric. A learned potential (PET-OMat) chose its cut and starting positions, from which r²SCAN relaxed it, with its middle held. A reconstruction may have been missed.", "The remaining notes are on the crystal's structure and ground state.", "The gap in r²SCAN is typically 20 to 30% too narrow, by our tests."], "caution": "Some of these results are doubtful; see the notes after them.", "values": {"surface_energy_J_per_m2": 2.16, "ionisation_energy_eV": 7.08, "electron_affinity_eV": 2.1, "ionisation_energy_hse06_eV": 7.69, "electron_affinity_hse06_eV": 1.77, "gap_at_face_eV": 2.17, "filled_surface_states_above_valence_top_eV": 0.93, "empty_surface_states_below_conduction_bottom_eV": 1.88, "tensile_surface_stress_averaged_over_directions_N_per_m": -1.1, "outer_atoms_move_out_from_slab_middle_A": {"N": {"least": -0.21, "greatest": 0.0}, "Zn": -0.75}}, "structure": {"cell": {"a": 13.271, "c": 8.724}, "sites": [["Zn", "18f", 0.0179, 0.2123, 0.2548], ["P", "18f", 0.004, 0.2024, 0.9173], ["P", "18f", 0.0223, 0.2147, 0.584], ["N", "18f", 0.0031, 0.6509, 0.7524], ["N", "18f", 0.0613, 0.194, 0.7537], ["N", "18f", 0.0886, 0.2122, 0.0568], ["N", "18f", 0.1069, 0.2172, 0.4462]], "relaxed_in": "r²SCAN", "starting_structure": "a guess, made by putting other elements into another crystal's structure, and relaxing or resizing it with learned potentials", "slab": {"atoms": 126, "thickness_A": 20.8, "surface_cell": {"a": 8.2, "b": 8.2, "gamma": 108.1}}}, "ground_state": {"method": "r²SCAN", "program": "dft", "energy_above_hull_meV_per_atom": 0, "magnetic_order": "none"}, "notes_on_the_results": {"notes": ["Relaxing forms new P–N bonds of 1.74 Å in place of severed ones.", "It moves Zn atoms by up to 1.5 Å, so the values are of a face that has rearranged, and may no longer end as it was cut.", "The face's states suggest that broken P–N bonds are left dangling, and a face that rebonds can have a far lower energy and other band edges.", "Another cut of this face gives 2.19 J/m²."]}, "run_times": {"this_property": ["The learned potential PET-OMat, first guess at the structure, which DFT may not use (42 atoms): 11 s on 4 vCPUs (Intel Xeon).", "The learned potential PET-OMat, screening and relaxations of candidate slabs, 4 runs: from 4.2 min (at most 128 atoms, 1 face) to 14 min (at most 200 atoms, 5 faces) on 16 vCPUs (AMD EPYC), summing to 37 min.", "r²SCAN relaxation in a fixed cell, 10 runs (cell with vacuum): from 27 s (84 atoms, 4 k-points, 8 steps) to 8.4 min (126 atoms, 25 k-points, 7 steps) on 16 vCPUs, summing to 29 min.", "r²SCAN single point, 14 runs: from 12 s (84 atoms, 4 k-points, cell with vacuum) to 6.8 min (210 atoms, 36 k-points, cell with vacuum) on 16 vCPUs, summing to 30 min.", "r²SCAN single point, 2 runs (42 atoms, 36 k-points): 78 to 85 s each on 4 vCPUs (Intel Xeon).", "r²SCAN single point with band energies, 4 runs (cell with vacuum): from 2.7 min (126 atoms, 9 k-points, bands at 20 k-points) to 7.7 min (210 atoms, 36 k-points, bands at 14 k-points) on 16 vCPUs, summing to 20 min.", "r²SCAN single point with band energies (42 atoms, 3×3×3 k-mesh, bands at 1 k-point): 28 s on 4 vCPUs (Intel Xeon).", "HSE06 single point with band energies (42 atoms, 3×3×3 k-mesh, bands at 4 k-points): 32 s on 16 vCPUs (AMD EPYC).", "HSE06 single point, 4 runs (cell with vacuum): from 87 s (84 atoms, 4 k-points) to 10 min (126 atoms, 9 k-points) on 16 vCPUs, summing to 16 min.", "Together these used 35 vCPU-hours.", "These runs were for 4 cuts of its faces together."]}}